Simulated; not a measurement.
{"formula": "Tl2CaBr8", "space_group": "C2/m", "property": "refractive index and optical absorption", "method": {"name": "r²SCAN+rVV10 by independent particles, moved to HSE06's gap, without excitons, local fields, phonons or spin–orbit coupling", "program": "dft", "known_error": "In our tests on 54 crystals with direct gaps over 1.2 eV, it missed the refractive index measured below the gap by 3% on average, while Abbe numbers were about a quarter too high, and absorption near the edge was often only half the measured."}, "notes": ["Local fields would lower the index and the absorption most for light polarised perpendicular to its chains. If p, d or f levels of Tl form a band edge, spin–orbit coupling mixes them, which can brighten a weak or forbidden transition, though not one that parity forbids, and can shrink the spread between polarisations.", "The onsets share the error of HSE06's gap. In our tests on 150 semiconductors to which it gave 1 to 4 eV, HSE06 missed the measured gap by 0.3 eV on average, and was up to about 1 eV too narrow in ionic ones.", "The remaining notes are on the crystal's structure and ground state.", "The gap of a halide in r²SCAN+rVV10 is typically 25 to 35% too narrow, by our tests.", "With spin–orbit coupling a gap in r²SCAN+rVV10 is usually too narrow, so it needn't be nearer the real one than the gap without."], "caution": "Some of these results are doubtful; see the notes after them.", "structure": {"cell": {"a": 14.201, "b": 7.987, "c": 6.711, "beta": 95.79}, "sites": [["Tl", "4i", 0.1881, 0, 0.6303], ["Ca", "2a", 0, 0, 0], ["Br", "4i", 0.1827, 0, 0.2371], ["Br", "4i", 0.3624, 0, 0.7518], ["Br", "8j", 0.0833, 0.2447, 0.7495]], "relaxed_in": "r²SCAN+rVV10", "starting_structure": "a calculated one from the Alexandria database"}, "values": {"refractive_index_at_long_wavelengths": 2.02, "electronic_permittivity": 4.06, "refractive_index_at_589_nm": 2.17, "refractive_index_at_589_nm_by_polarisation": {"along b": 2.11, "perpendicular to the ab plane": 2.14, "along a": 2.26}, "birefringence_at_long_wavelengths": 0.142, "birefringence_at_589_nm": 0.143, "abbe_number": null, "onset_of_direct_absorption_at_1_per_μm_eV": 2.4, "onset_above_band_gap_eV": 0.07, "onset_of_direct_absorption_at_10_per_μm_eV": 3.13, "direct_absorption_at_589_nm_per_μm": 0, "efficiency_of_an_ideal_solar_cell_0.5_μm_thick_by_direct_absorption_percent": 14.2}, "ground_state": {"method": "r²SCAN+rVV10", "program": "dft", "energy_above_hull_meV_per_atom": 49, "magnetic_order": "none"}, "notes_on_the_results": {"notes": ["Every transition is moved up by 0.73 eV, which makes the least direct gap 2.33 eV, as in HSE06. That is also its band gap.", "The transition across r²SCAN+rVV10's least direct gap, at Γ, is weak: its Kane energy 2|p|²/m is 0.68 eV, as a mean over polarisations. The first transition at that point whose mean Kane energy is 1 eV or more lies 0.34 eV higher.", "Some polarisation reaches 1 per μm at 2.34 eV, and at 2.65 eV all of them do, a spread of 0.31 eV. The first polarisation lies along b and the last at 23° from a, 90° apart.", "Up to 9 eV, the mean ε₂, smoothed by 0.1 eV, has a peak of 3.0 at 4.9 eV.", "The mean index rises by 0.1929 from 656 to 486 nm, for an Abbe number of 6.1, which doesn't count, since the crystal absorbs at or near those wavelengths.", "Sunlight (AM1.5G) offers 8.5 mA/cm² above the band gap of 2.33 eV, of which a film 500 nm thick on a mirror, with no reflection at its front, absorbs 7.6. With only the radiative loss of a perfect absorber with that gap, a film's efficiency would be 14.2%.", "Spin–orbit coupling, which is left out, narrows the least direct gap by 0.12 eV, and may move the onsets by as much.", "The remaining notes are on the crystal's structure and ground state.", "The crystal's relaxation moved far from the starting structure.", "Another structure of this formula, one from Alexandria in space group C2/c, lies 10 meV per atom below the crystal."]}, "run_times": {"this_property": ["HSE06 single point with band energies (11 atoms, 30 k-points, bands at 7 k-points): 16 s on 16 vCPUs (Intel Xeon).", "r²SCAN+rVV10 single point with independent-particle optics (11 atoms, 48 k-points, 24-point k-mesh for the optics, 116 bands, k·p interpolation between the k-points): 2.2 min on 4 vCPUs (Intel Xeon).", "r²SCAN+rVV10 single point with independent-particle optics (11 atoms, 48 k-points, 1 k-point for the optics, 28 empty bands): 66 s on 4 vCPUs (Intel Xeon).", "Together these used 17 vCPU-minutes."]}}